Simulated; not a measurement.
{"formula": "Sb2Se3", "space_group": "C2/m", "property": "electronic permittivity and Born charges", "method": {"name": "HSE06 perturbation theory, with the ions held, on the structure from r²SCAN+rVV10", "program": "dft", "known_error": "In our tests of HSE06 on 19 crystals without moments, the electronic permittivity was typically 2% from the measured one, and at worst 35% too low."}, "notes": ["Those differ slightly, which adds to the error of any difference between the runs, and can by itself fail a check.", "The structure's stability wasn't tested in HSE06.", "The values leave out spin–orbit coupling.", "The remaining notes are on the crystal's structure and ground state.", "Without spin–orbit coupling, a narrow gap in r²SCAN+rVV10 of a compound of Sb, Te, Hg or Tl can be too wide as well as too narrow."], "caution": "Some of these results are doubtful; see the notes after them.", "values": {"electronic_permittivity": null, "refractive_index": null, "principal_refractive_indices": null, "birefringence": null, "reflectance_below_the_gap": null, "electronic_polarisability_Å3_per_formula_unit": null, "electronic_permittivity_tensor": null, "born_charges_e": null}, "structure": {"cell": {"a": 14.096, "b": 4, "c": 9.913, "beta": 96.68}, "sites": [["Sb", "4i", 0.1142, 0, 0.4524], ["Sb", "4i", 0.3044, 0, 0.8632], ["Se", "4i", 0.1245, 0, 0.9616], ["Se", "4i", 0.2761, 0, 0.3452], ["Se", "4i", 0.4689, 0, 0.7088]], "relaxed_in": "r²SCAN+rVV10", "starting_structure": "a guess, made by putting other elements into another crystal's structure, and relaxing or resizing it with learned potentials"}, "ground_state": {"method": "r²SCAN+rVV10", "program": "dft", "energy_above_hull_meV_per_atom": 16, "magnetic_order": "none"}, "notes_on_the_results": {"notes": ["The numbers that follow are only as calculated, and are too unsure to count as results. The response to a field didn't converge with the k-points of our usual mesh, and no finer one was run.", "Electronic permittivity ε∞, with the ions held: 17.40 along b, and from 10.81 to 15.40 in the plane of a and c, with a mean of 14.54. Well below the gap and above the vibrations, the mean gives a refractive index of 3.813, and the birefringence is 0.884. Light that passes straight through the layers has indices of 3.924 and 4.172, which differ by 0.248.", "Born charges in e, as means over directions: Sb1 +4.46 (principal values +2.43, +4.34 and +6.61), Sb2 +5.54 (principal values +1.78, +7.04 and +7.81), Se1 −3.19 (principal values −4.62, −3.98 and −0.98), Se2 −3.53 (principal values −4.75, −4.49 and −1.33), Se3 −3.28 (principal values −4.27, −4.23 and −1.34).", "Where the gap without exact exchange is narrow or closed, as it is here, HSE06's electronic permittivity can be far off.", "The remaining notes are on the crystal's structure and ground state.", "The crystal lies 16 meV per atom above another structure of this formula, a measured one (COD 1537807) in space group Pnma, whose strongest bonds, judged by their lengths, form chains."]}, "run_times": {"this_property": ["HSE06 single point (10 atoms, 36 k-points): 27 s on 16 vCPUs (AMD EPYC).", "HSE06 DFPT permittivity and Born charges with their ground state (10 atoms, 36 k-points): 19 min on 32 vCPUs (AMD EPYC).", "r²SCAN DFPT permittivity and Born charges with their ground state (10 atoms, 36 k-points): 1.9 min on 16 vCPUs (AMD EPYC).", "r²SCAN DFPT permittivity and Born charges with their ground state (10 atoms, 144 k-points, further k-points of its own for the field's response): 1.7 min on 16 vCPUs (AMD EPYC).", "Together these used 11 vCPU-hours."]}}